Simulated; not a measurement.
{"formula": "CmI2Cl", "space_group": "C2/m", "property": "electric field gradients and quadrupole couplings", "method": {"name": "r²SCAN+rVV10", "program": "dft", "known_error": "In our tests on 74 crystals, none a known magnet or with a U, 83 quadrupole couplings lay typically 10% from the measured ones, but small ones can be far off, and in four salts with nearly degenerate d orbitals Fe's Mössbauer splittings were mostly 1.6 to 3 times too large."}, "notes": ["The gradients are for atoms at rest. Vzz is the tensor's principal value of largest size. A coupling is the size of eQVzz/h, for the isotope's tabulated quadrupole moment Q (Stone, IAEA, INDC(NDS)-0833, 2021).", "Spin–orbit coupling is left out, which can move the gradients at and beside Cm and I. In our tests it moved some heavy elements' by next to nothing, and Bi's in Bi₂Se₃ by over half.", "The gradients are those of the magnetic state, whose order, uneven filling of the orbitals or slight distortion can give a site a gradient or an asymmetry that the structure's symmetry forbids. Where it makes a site's atoms differ, the largest is given. An NQR line leaves out the hyperfine field of that order, which would split it.", "The remaining notes are on the crystal's structure and ground state.", "Nearly all the compounds of Cm from which the hull is built are copies of like elements' compounds, so a missing competing phase is likelier than usual.", "The gap of a halide in r²SCAN+rVV10 is typically 25 to 35% too narrow, by our tests.", "With spin–orbit coupling a gap in r²SCAN+rVV10 is usually too narrow, so it needn't be nearer the real one than the gap without.", "r²SCAN+rVV10 can choose the wrong magnetic order, or give one to a crystal that really has none."], "structure": {"cell": {"a": 7.659, "b": 12.623, "c": 7.291, "beta": 108.99}, "sites": [["Cm", "4g", 0, 0.1617, 0], ["I", "8j", 0.2491, 0.1672, 0.7434], ["Cl", "4i", 0.1924, 0, 0.219]], "relaxed_in": "r²SCAN+rVV10", "starting_structure": "a guess, made by putting other elements into another crystal's structure, with its cell estimated from like compounds, by learned potentials and a fit to DFT's volumes"}, "values": {"sites": {"Cm": {"Vzz_1e21_V_per_m2": null}, "I": {"Vzz_1e21_V_per_m2": -14.1, "asymmetry": 0.11, "isotope": "127I", "quadrupole_coupling_size_MHz": 234, "highest_NQR_line_MHz": 70.0}, "Cl": {"Vzz_1e21_V_per_m2": -3.78, "asymmetry": 0.54, "Vzz_axis": "at 89° to its shortest bond (to Cm)", "isotope": "35Cl", "quadrupole_coupling_size_MHz": 7.46, "highest_NQR_line_MHz": 3.9}}}, "ground_state": {"method": "r²SCAN+rVV10", "program": "dft", "energy_above_hull_meV_per_atom": 57, "magnetic_order": "antiferromagnetic"}, "notes_on_the_results": {"notes": ["In 10²¹ V/m², Vzz comes out as −9.06 (asymmetry 0.55) at Cm. That isn't given as a value, since the f shell may be partly filled, and this calculation can't be relied on for which of its orbitals are filled.", "By Löwdin's projections, Cl's p orbital along the axis of Vzz holds 1.84 electrons, and the two across it 1.77 each on average. These counts move charge from anions to cations, so they compare only between sites with like neighbours, and to about 0.03 electron. In our tests an imbalance of under 0.2 electron followed the gradient poorly."]}, "run_times": {"this_property": ["r²SCAN+rVV10 single point with electric field gradients (8 atoms, 5×5×5 k-mesh, spin-polarised): 56 s on 16 vCPUs (Intel Xeon).", "r²SCAN+rVV10 single point (8 atoms, 5×5×5 k-mesh, spin-polarised): 60 s on 16 vCPUs (Intel Xeon).", "Together these used 31 vCPU-minutes."]}}